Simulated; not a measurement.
{"formula": "HfAuAl2", "space_group": "P4/mmm", "property": "plasma frequency and Fermi velocity", "method": {"name": "r²SCAN", "program": "The DFT code and BoltzTraP2 26.3.1", "known_error": "In our tests on 28 metals, its plasma frequencies missed the measured ones by 13% in the median and were mostly too high, most of all in the magnets Fe and FeSn, at 1.7 and 2.6 times the measured."}, "notes": ["BoltzTraP2 interpolated the bands from 270 irreducible k-points. The sums over the Fermi surface are at 300 K, without spin–orbit coupling. The plasma frequency is Drude's, unscreened. All electrons are taken to have one mean free path λ, which isn't calculated. Correlations that make electrons heavier are left out."], "values": {"plasma_frequency_eV": 5.54, "rms_fermi_velocity_1e5_m_per_s": 7.54, "resistivity_times_mean_free_path_1e-16_ohm_m2": 12.7, "lowest_plasma_frequency_eV": 5.35, "highest_plasma_frequency_eV": 5.91, "resistivity_times_mean_free_path_along_best_axis_1e-16_ohm_m2": 11.0, "resistivity_times_mean_free_path_along_worst_axis_1e-16_ohm_m2": 13.7}, "structure": {"cell": {"a": 4.145, "c": 3.968}, "sites": [["Hf", "1a", 0, 0, 0], ["Au", "1c", 0.5, 0.5, 0], ["Al", "2e", 0, 0.5, 0.5]], "relaxed_in": "r²SCAN", "starting_structure": "a calculated one from the Alexandria database"}, "ground_state": {"method": "r²SCAN", "program": "dft", "energy_above_hull_meV_per_atom": 48, "magnetic_order": "none"}, "notes_on_the_results": {"notes": ["The plasma frequency is 5.35 eV in the ab plane and 5.91 along c, with a root mean square of 5.54. On their own k-mesh, these sums have 0.35 states per eV and atom at the Fermi level.", "The resistivity times λ is 13.7 × 10⁻¹⁶ Ω m² in the ab plane and 11.0 along c, with a harmonic mean of 12.7."]}, "run_times": {"this_property": ["r²SCAN single point with band energies, 3 runs (4 atoms, 640 k-points): from 7 s (bands at 115 k-points) to 11 s (bands at 320 k-points) on 4 vCPUs (AMD EPYC), summing to 28 s.", "BoltzTraP2, band interpolation and Boltzmann transport, 2 runs (4 atoms, 3 bands): 7 s (115 irreducible k-points) and 7 s (270 irreducible k-points) on 4 vCPUs (Intel Xeon).", "Together these used 2.8 vCPU-minutes."]}}